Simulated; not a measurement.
{"formula": "FrHF2", "space_group": "I4/mcm", "property": "band gap", "method": {"name": "HSE06, without phonons or spin–orbit coupling, but for the values that name the coupling", "program": "dft"}, "notes": ["The change that spin–orbit coupling makes to the gap is from HSE06 made self-consistent with it.", "The remaining notes are on the crystal's structure and ground state.", "Nearly all the compounds of Fr from which the hull is built are copies of like elements' compounds, so a missing competing phase is likelier than usual."], "values": {"band_gap_eV": 7.83, "gap_type": "direct", "valence_top_at": "Γ", "conduction_bottom_at": "Γ", "least_direct_gap_eV": 7.83, "band_gap_with_spin_orbit_eV": 7.54, "least_direct_gap_with_spin_orbit_eV": 7.54}, "structure": {"cell": {"a": 6.231, "c": 8.069}, "sites": [["Fr", "4a", 0, 0, 0.25], ["H", "4d", 0, 0.5, 0], ["F", "8h", 0.1292, 0.6292, 0]], "relaxed_in": "r²SCAN", "starting_structure": "a guess, made by putting other elements into another crystal's structure, with its cell estimated from like compounds, by learned potentials and a fit to DFT's volumes"}, "ground_state": {"method": "r²SCAN", "program": "dft", "energy_above_hull_meV_per_atom": 0, "band_gap_eV": 6.63, "band_gap_with_spin_orbit_eV": 6.44, "magnetic_order": "none"}, "notes_on_the_results": {"on_the_method": {"known_error": "In our tests on 19 halides to which it gave over 6 eV, HSE06 was 2 eV narrower than the measured gap on average."}}, "run_times": {"this_property": ["HSE06 single point with band energies (8 atoms, 45 k-points, bands at 5 k-points): 14 s on 16 vCPUs (Intel Xeon).", "HSE06 single point (8 atoms, 3×3×3 k-mesh): 6 s on 16 vCPUs (Intel Xeon).", "HSE06+SOC single point (8 atoms, 3×3×3 k-mesh): 1.9 min on 16 vCPUs (Intel Xeon).", "Together these used 35 vCPU-minutes."]}}